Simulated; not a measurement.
{"formula": "CaTi(PO4)2", "space_group": "C2/m", "property": "electronic permittivity and Born charges", "method": {"name": "HSE06 perturbation theory, with the ions held, on the structure from r²SCAN", "program": "dft", "known_error": "In our tests of HSE06 on 19 crystals without moments, the electronic permittivity was typically 2% from the measured one, and at worst 35% too low."}, "notes": ["The indices and the reflectance, at normal incidence, hold well below the gap and above the vibrations, and the polarisability is by Clausius and Mossotti's relation. A single permittivity is a mean over directions, and the single index and the reflectance follow from the mean electronic permittivity. The principal indices are listed lowest first, and the birefringence is their spread.", "Tensors have x along a and y in the plane of a and b, and a Born tensor is that of the atom at its site's listed position, with a row for each direction of the field. An element's sites are numbered in the structure's order.", "The structure's stability wasn't tested in HSE06.", "The remaining notes are on the crystal's structure and ground state.", "The gap in r²SCAN is typically 20 to 30% too narrow, by our tests."], "values": {"electronic_permittivity": 3.2, "refractive_index": 1.79, "principal_refractive_indices": [1.742, 1.793, 1.83], "birefringence": 0.088, "reflectance_below_the_gap": 0.08, "electronic_polarisability_Å3_per_formula_unit": 14.8, "electronic_permittivity_tensor": [[3.34, 0, 0.05], [0, 3.22, 0], [0.05, 0, 3.04]], "born_charges_e": [{"site": "Ca", "mean": 2.56, "tensor": [[2.46, 0, 0.13], [0, 2.16, 0], [-0.3, 0, 3.07]]}, {"site": "Ti", "mean": 5.41, "tensor": [[6.27, 0, -1.03], [0, 5.51, 0], [0.92, 0, 4.45]]}, {"site": "P", "mean": 4.21, "tensor": [[4.43, 0, 0.91], [0, 4.63, 0], [-0.39, 0, 3.56]]}, {"site": "O1", "mean": -2.16, "tensor": [[-3.82, 0, -1.35], [0, -1.14, 0], [-1.04, 0, -1.54]]}, {"site": "O2", "mean": -1.73, "tensor": [[-1.75, 0, 0.2], [0, -1.34, 0], [0.6, 0, -2.09]]}, {"site": "O3", "mean": -2.15, "tensor": [[-1.61, -0.99, 0.35], [-0.92, -2.99, 0.89], [0.26, 0.56, -1.85]]}]}, "structure": {"cell": {"a": 7.987, "b": 5.233, "c": 6.999, "beta": 91.61}, "sites": [["Ca", "2a", 0, 0, 0], ["Ti", "2c", 0, 0, 0.5], ["P", "4i", 0.3604, 0, 0.7278], ["O", "4i", 0.2309, 0, 0.5612], ["O", "4i", 0.2866, 0, 0.9223], ["O", "8j", 0.0287, 0.2578, 0.2961]], "relaxed_in": "r²SCAN", "starting_structure": "a calculated one, made by putting other elements into a structure from the Materials Project or the Crystallography Open Database and relaxing it with the learned potential PET-OMat"}, "ground_state": {"method": "r²SCAN", "program": "dft", "energy_above_hull_meV_per_atom": 9, "magnetic_order": "none"}, "run_times": {"this_property": ["HSE06 single point (12 atoms, 36 k-points): 17 s on 16 vCPUs (Intel Xeon).", "HSE06 DFPT permittivity and Born charges with their ground state (12 atoms, 36 k-points, further k-points of its own for the field's response): 94 s on 16 vCPUs (Intel Xeon).", "Together these used 30 vCPU-minutes."]}}